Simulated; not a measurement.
{"formula": "RbKPuF6", "space_group": "P-31c", "property": "magnetic ordering temperature, exchange couplings and magnons", "method": {"name": "r²SCAN+U (U = 1 eV on Pu) fit to collinear orders' energies, with a classical Monte Carlo", "program": "The DFT code and UppASD 6.0.2", "known_error": "Our tests had too few crystals with such spins to give its error."}, "notes": ["These values belong to the calculated collinear order, which may well not be the real one, and another order would have others.", "The couplings are from the energies of collinear orders, with the relaxed crystal held. 10 runs were made, in cells of up to 36 atoms. The k-meshes have 12 to 24 points. The order's distortion, which is averaged out of the structure, is left out of these runs too. It lowers the calculated order, so the model can understate that order's stability and its ordering temperature.", "The remaining notes are on the crystal's structure and ground state.", "An order of f orbitals can distort a crystal far more here than it really does.", "With spin–orbit coupling a gap in r²SCAN+U is usually too narrow, so it needn't be nearer the real one than the gap without.", "r²SCAN+U can choose the wrong magnetic order, or give one to a crystal that really has none."], "caution": "Some of these results are doubtful; see the notes after them.", "structure": {"cell": {"a": 6.646, "c": 10.245}, "sites": [["Rb", "2b", 0, 0, 0], ["K", "2c", "1/3", "2/3", 0.25], ["Pu", "2d", "2/3", "1/3", 0.25], ["F", "12i", 0.054, 0.3928, 0.6385]], "relaxed_in": "r²SCAN+U (U = 1 eV on Pu)", "starting_structure": "a calculated one from the Alexandria database"}, "values": {"curie_temperature_K": null}, "ground_state": {"method": "r²SCAN+U", "program": "dft", "energy_above_hull_meV_per_atom": 88, "magnetic_order": "ferromagnetic", "kind_of_order_is_decided_in_this_method": false}, "notes_on_the_results": {"notes": ["Because of the f moments of Pu, none of the figures below is given as a value.", "They are fitted to E = −Σ J e·e over pairs of unit vectors, so a positive J favours parallel spins. There are 3 couplings, out to 9.2 Å, which take in those of longer bonds. The fit misses the energies by 0.00 meV per spin, where those energies span 0.01 meV per spin. The spins are Pu 4.0 μB, by the orders' net moments. Spin–orbit coupling is left out, and the functional describes the f moments of Pu badly, so what follows may be far from the truth.", "No coupling reaches 0.01 meV, so its spins are as good as free, and there are no values.", "The remaining notes are on the crystal's structure and ground state.", "The ground state's moments on plutonium are the spins alone, without the orbital moments that spin–orbit coupling brings. The real moments on plutonium, and their order, may be quite different, or they may vanish.", "The magnetic order is undecided, since the lowest states are too close to rank with confidence.", "An order of the f orbitals strains the crystal by up to 1.2% and shifts atoms by up to 0.04 Å, which is averaged out in the structure that is given."]}, "run_times": {"this_property": ["r²SCAN+U single point, 3 runs (spin-polarised): from 1.8 min (18 atoms, 24 k-points) to 4.7 min (36 atoms, 12 k-points) on 4 vCPUs (Intel Xeon), summing to 9.5 min.", "r²SCAN+U single point, 7 runs (36 atoms, 12 k-points, spin-polarised): 18 to 99 s each on 16 vCPUs, summing to 7.2 min.", "Together these used 2.6 vCPU-hours."]}}